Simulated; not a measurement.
{"formula": "Ba4InN", "space_group": "Cmcm", "property": "relaxed structure and formation energy", "method": {"name": "r²SCAN+rVV10", "program": "dft", "known_error": "On layered crystals in our tests, it missed measured formation enthalpies by 0.08 eV per atom and volumes by 1.9% on average. Its competing phases and elements may have used any of our builds. Put on one zero, their energies agreed within 0.13 meV per atom in nine of ten, but about one magnetic run in fifty ended in another state."}, "notes": ["The hull is built from a list of measured and predicted phases of these elements, in the same method. Most of those were relaxed by a learned potential and then loosely by DFT, which in a few left the potential's cell as it was.", "The states at the Fermi level are averaged over about 0.1 eV.", "A label such as Ba1 counts that element's sites, in the structure's order.", "The formation energy is relative to bcc Ba, fcc In and N₂ molecules.", "Our list of phases has no other structure of this formula, so none was compared.", "r²SCAN+rVV10 can give a metal moments that are too large, or that the real one lacks, and can choose the wrong order."], "caution": "Some of these results are doubtful; see the notes after them.", "values": {"formation_energy_eV_per_atom": -0.532, "energy_above_hull_meV_per_atom": 15, "cohesive_energy_eV_per_atom": 3.26, "band_gap_eV": 0.0, "states_at_fermi_level_per_eV_per_atom": 0.62, "unenhanced_sommerfeld_coefficient_mJ_per_K2_per_mol_of_atoms": 1.47, "density_g_per_cm3": 4.92, "volume_Å3_per_atom": 38.12, "magnetic_order": "ferromagnetic", "kind_of_order_is_decided_in_this_method": true, "net_moment_μB_per_formula_unit": 0.13, "dimensions_of_bonding": 2, "is_polar": false, "nearest_neighbours_Å": {"Ba–N": 2.54, "Ba–In": 3.78}, "neighbours": {"Ba1": "2 N at 2.85 Å (180° apart), 8 Ba (2 at 3.72, 4 at 3.83 and 2 at 3.90 Å) and 4 In at 4.02 Å", "Ba2": "2 N at 2.83 Å (166° apart), 4 Ba at 3.83 Å and 3 In (1 at 3.84 and 2 at 3.92 Å)", "Ba3": "1 N at 2.54 Å, 1 Ba at 3.72 Å and 2 In at 3.78 Å", "In": "11 Ba at 3.78 to 4.02 Å", "N": "6 Ba (2 at 2.54, 2 at 2.83 and 2 at 2.85 Å) [NBa₆ octahedron, uneven bonds, angles 85 to 99°]"}, "lowest_mixture_of_other_formulas": [{"formula": "Ba6In2N", "space_group": "Fm-3m", "share_of_atoms": 0.75, "formation_energy_eV_per_atom": -0.517, "structure_is_from": "Alexandria"}, {"formula": "Ba2N", "space_group": "R-3m", "share_of_atoms": 0.25, "formation_energy_eV_per_atom": -0.637, "structure_is_from": "the Materials Project"}], "energy_above_that_mixture_meV_per_atom": 15}, "structure": {"cell": {"a": 5.613, "b": 20.9, "c": 7.799}, "sites": [["Ba", "4a", 0, 0, 0], ["Ba", "4c", 0, 0.4177, 0.25], ["Ba", "8f", 0, 0.1782, 0.5016], ["In", "4c", 0, 0.6016, 0.25], ["N", "4c", 0, 0.9007, 0.25]], "relaxed_in": "r²SCAN+rVV10", "before_relaxation": {"source": "a calculated one from the Alexandria database", "space_group": "Cmcm", "cell": {"a": 5.661, "b": 21.772, "c": 7.955}, "sites": [["Ba", "4a", 0, 0, 0], ["Ba", "4c", 0, 0.4178, 0.25], ["Ba", "8f", 0, 0.1749, 0.5003], ["In", "4c", 0, 0.5964, 0.25], ["N", "4c", 0, 0.9005, 0.25]]}}, "notes_on_the_results": {"notes": ["DFT reaches this structure both by itself and after a learned potential has taken the relaxation's first steps. No distortion of lower symmetry was looked for, except any that an order of spins or orbitals brings, so the crystal may be unstable against one.", "The strongest bonds, judged by their lengths, form layers, and the shortest contact between those is Ba–Ba at 4.11 Å.", "The Ba–Ba contact of 4.11 Å isn't counted as a bond, but is at most 5% longer than the bonds in Ba metal, so the crystal's bonding may well be three-dimensional after all."]}, "run_times": {"relaxation_and_ground_state": ["The learned potential PET-MAD, first guess at the structure, which DFT may not use (12 atoms): 12 s on 4 vCPUs (AMD EPYC).", "r²SCAN+rVV10 single point, 3 runs (12 atoms): from 17 s (80 k-points, light settings) to 31 s (24 k-points, spin-polarised) on 4 vCPUs (AMD EPYC), summing to 76 s.", "r²SCAN+rVV10 single point, 12 runs (spin-polarised, light settings): from 11 s (12 atoms, 100 k-points) to 2.2 min (48 atoms, 60 k-points) on 16 vCPUs (AMD EPYC), summing to 6.3 min.", "r²SCAN+rVV10 relaxation, 4 runs (spin-polarised): from 18 s (12 atoms, 36 k-points, 4 steps) to 97 s (24 atoms, 100 k-points, 5 steps) on 16 vCPUs (AMD EPYC), summing to 3.5 min.", "r²SCAN+rVV10 single point with band energies (12 atoms, 200 k-points, bands at 114 k-points, spin-polarised): 40 s on 16 vCPUs (AMD EPYC).", "Together these used 2.9 vCPU-hours."]}}